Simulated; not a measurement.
{"formula": "Na2AgF4", "space_group": "P2_1/c", "property": "orbital make-up of the electronic states", "method": {"name": "r²SCAN, with Löwdin's projections of the states", "program": "our DFT code", "known_error": "In our tests on 61 crystals, our DFT code and VASP agreed within 0.05 eV on a centre and 1 point on a share nine times in ten, but another choice of orbitals often changes a share by 10 to 60% of itself, and typically moves a centre by 0.1 eV, or by 0.3 for an early metal's d and 0.7 for a metal's p."}, "notes": ["Our DFT code projects the states on free atoms' orbitals, made orthogonal by Löwdin's method, and our own script averages over energy, so counts and shares are approximate.", "A shell's centre is the mean energy of the middle 80% of its filled states, over all its element's atoms, and its marks are the means around their 10% and 90% points. Its count includes its share of the bonds, so a formally empty shell has one too.", "What a shell has below the lowest energy that is counted, as in the 2s bands of N, O and F, is left out, so its count can be short.", "Energies are from the valence-band top, and states are counted down to −12 eV. A shell may have gaps between its marks, so its centre is a mean and needn't be a level. Weight in a distant band can pull a mark far out, and the centre too.", "The shares of the highest filled and the lowest empty state are means over any states that are degenerate with them. Those within 0.3 eV can differ, since a flatter band nearby can outweigh that state.", "The rest of the states lies in shells that aren't named, such as most elements' outer s, or in no orbital, as between the atoms. Most metals' empty p shells aren't projected on, so their neighbours' counts and shares take in part of that weight.", "The remaining notes are on the crystal's structure and ground state.", "r²SCAN can choose the wrong magnetic order, or give one to a crystal that really has none."], "caution": "The crystal's structure or ground state is in some doubt; see the notes after the results.", "values": {"filled_shells": {"Ag 4d": {"electrons_per_atom": 9.3, "centre_eV": -2.65, "lower_mark_eV": -4.7, "upper_mark_eV": -0.9}, "F 2p": {"electrons_per_atom": 5.7, "centre_eV": -2.79, "lower_mark_eV": -4.4, "upper_mark_eV": -1.4}}, "shares_within_0.3_eV_of_the_valence_band_top_percent": {"F 2p": 54, "Ag 4d": 44, "the rest": 2}, "shares_within_0.3_eV_of_the_conduction_band_bottom_percent": {"Ag 4d": 56, "F 2p": 41, "the rest": 3}, "shares_of_the_highest_filled_state_percent": {"F 2p": 54, "Ag 4d": 44, "the rest": 2}, "shares_of_the_lowest_empty_state_percent": {"Ag 4d": 56, "F 2p": 41, "the rest": 3}}, "structure": {"cell": {"a": 3.305, "b": 10.306, "c": 6.121, "beta": 114.6}, "sites": [["Na", "4e", 0.257, 0.1496, 0.5343], ["Ag", "2a", 0, 0, 0], ["F", "4e", 0.0243, 0.6716, 0.6857], ["F", "4e", 0.4277, 0.5607, 0.2053]], "relaxed_in": "r²SCAN", "starting_structure": "a calculated one from the Materials Project"}, "ground_state": {"method": "r²SCAN", "program": "our DFT code", "energy_above_hull_meV_per_atom": 0, "magnetic_order": "antiferromagnetic"}, "notes_on_the_results": {"notes": ["The remaining notes are on the crystal's structure and ground state.", "Without a U, the gap in r²SCAN of a compound with moments on an open d shell can be several times too narrow."]}, "run_times": {"this_property": ["Our DFT code, r²SCAN single point with density of states (28 atoms, 60 k-points, 540-point k-mesh for the density of states, spin-polarised): 58 s on 16 vCPUs (AMD EPYC)."]}}